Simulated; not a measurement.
{"material": "amorphous Hf₅₆Zr₃₆Sr₈ oxynitride with 45% N", "family": "amorphous high-κ oxides", "design": {"base": "Hf", "second": "Sr", "second_percent": 8, "third": "Zr", "third_percent": 36, "fourth": null, "fourth_percent": 0, "nitrogen": 45}, "nominal_atomic_percent": {"Hf": 21.81, "N": 27.47, "O": 33.58, "Sr": 3.12, "Zr": 14.02}, "method": "One cell of this glass, which learned potentials quenched from the melt and DFT then relaxed. One cell's values scatter about the glass's. Springs kept the hot anions from pairing. So fast a quench leaves more disorder than a real glass has, and the composition may really crystallise or unmix. VASP then calculated the cells in r²SCAN+rVV10 at one k-point, without spin. A cell counts as relaxed if no force is over 0.15 eV/Å. A learned potential proposes how the ions follow a strain or a field, and directions in which it slides are pinned. That can leave one cell's modulus a fifth too high. The moduli are Voigt's averages, an upper bound. Neighbours are counted within 1.32 times the cation's usual distance to its three nearest anions, and their means are over the cations. The mean bond length averages each kind of bond's median. The formation energy is from the elements' crystals and molecules, whose runs had their own cutoff and k-meshes, with no correction. The electrons' responses are plain r²SCAN's. The spectrum is of independent electrons on a finer mesh, with the empty bands raised by HSE06's shift. Tauc's line is fitted where α is 30,000 to 200,000 per cm, and no gap is given where it ends well below the cells' lowest transitions. The index is at 633 nm, from ε∞ in a finite field, with that spectrum's dispersion.", "check_against_measurements": {"summary": "Against measurements on dense films and bulk glasses of oxides and oxynitrides, this method's mean error, and its root-mean-square error in a change, were: density 1% low and 5% (45 cases); Young's modulus 18% low and 21% (29 cases); index 1% high and 3% (34 cases); dielectric constant κ 3% low and 37% (76 cases); Tauc gap 13% low and 23% (31 cases, and 1 with no value). Over amorphous materials of all sorts, they were 1% high and 2% for 50 bond lengths, and 1% high and 13% for 53 coordination numbers. No formation energy or thermal conductivity was compared.", "properties": {"density": {"bar": "met", "least_change_taken_as_resolved": "12%"}, "Young's modulus": {"bar": "missed, with an error in a change of 21% (23% among films), against a bar of 11% and 64% for predicting no change", "least_change_taken_as_resolved": "26%"}, "refractive index": {"bar": "missed, with an error in a change of 4.1% among films, against a bar of 3.5% and 19% for predicting no change", "least_change_taken_as_resolved": "7%"}, "dielectric constant κ": {"bar": "missed, with an error in a change of 37% (45% among films), against a bar of 15% and 90% for predicting no change", "least_change_taken_as_resolved": "57%"}, "Tauc gap": {"bar": "missed, with an error in a change of 23%, against a bar of 9% and 39% for predicting no change", "least_change_taken_as_resolved": "26%"}, "mean bond length": {"bar": "missed, with an error in a change of 2.7% among films, against a bar of 2% and 22% for predicting no change", "least_change_taken_as_resolved": "4%"}, "mean coordination number": {"bar": "missed, with an error in a change of 13% (15% among films), against a bar of 10% and 69% for predicting no change", "least_change_taken_as_resolved": "17%"}}}, "known_limit": "In the comparison with measurements, five of nine films with much La or Zr had a calculated κ of 1.6 to 1.8 times the measured one, though two of LaLuO₃ had a third too little. So a rise in κ that comes from adding either may not be real.", "atoms_in_the_cell": {"Hf": 22, "N": 28, "O": 35, "Sr": 3, "Zr": 15}, "density_g_per_cm3": 7.847, "youngs_modulus_gpa": 147.701, "mean_coordination": 5.925, "mean_bond_length_angstrom": 2.181, "formation_energy_ev_per_atom": -2.731, "bulk_modulus_gpa": 138.065, "shear_modulus_gpa": 55.875, "failures": [], "structure_from_the_learned_potential": {"cubic_cell_side_angstrom": 11.143, "positions_angstrom": {"Hf": [[9.285, 5.068, 11.133], [0.128, 10.344, 5.324], [1.793, 7.884, 6.517], [9.193, 10.789, 7.839], [3.163, 2.042, 8.152], [0.677, 4.564, 9.118], [8.867, 8.113, 4.868], [3.627, 10.071, 3.491], [8.888, 4.471, 3.094], [4.245, 4.898, 6.859], [0.26, 7.258, 0.125], [7.317, 9.461, 10.15], [3.889, 4.187, 10.663], [1.101, 10.296, 8.64], [10.116, 7.561, 8.044], [9.859, 10.014, 1.821], [0.178, 2.156, 6.683], [2.792, 6.879, 9.264], [3.292, 10.614, 6.439], [0.466, 1.641, 10.533], [7.107, 10.76, 3.179], [5.993, 1.115, 9.288]], "N": [[5.894, 8.541, 8.502], [10.517, 3.492, 10.413], [3.282, 8.046, 2.893], [2.73, 10.971, 2.035], [7.75, 4.901, 1.403], [6.229, 5.149, 7.425], [6.85, 7.801, 5.343], [0.073, 9.105, 7.127], [2.165, 0.239, 10.105], [4.518, 6.112, 10.115], [4.902, 5.673, 5.021], [11.105, 0.545, 1.146], [8.788, 9.737, 6.134], [3.766, 2.931, 6.403], [6.524, 7.785, 0.02], [6.409, 1.262, 2.301], [1.573, 0.518, 7.035], [2.76, 9.092, 7.964], [1.946, 9.407, 4.986], [0.391, 1.181, 4.728], [5.734, 6.68, 2.51], [4.543, 2.546, 9.556], [9.327, 6.612, 6.384], [3.279, 8.529, 10.812], [5.382, 3.613, 0.884], [7.305, 10.946, 8.324], [1.622, 5.818, 10.603], [4.492, 0.254, 7.905]], "O": [[1.171, 2.558, 8.595], [1.283, 3.02, 2.872], [2.841, 4.587, 8.646], [9.488, 1.49, 7.049], [10.498, 4.643, 1.791], [9.49, 7.057, 0.766], [10.623, 0.304, 9.28], [0.806, 6.444, 7.725], [2.159, 3.082, 0.127], [9.876, 3.93, 4.795], [8.665, 6.392, 3.674], [6.622, 11.074, 5.066], [6.988, 4.169, 4.118], [8.42, 10.191, 0.502], [3.464, 5.309, 1.513], [10.548, 4.103, 7.507], [1.03, 6.488, 1.947], [0.621, 8.676, 9.912], [8.935, 2.558, 2.372], [7.46, 2.123, 10.251], [5.609, 10.8, 10.563], [10.63, 8.979, 3.923], [10.359, 6.222, 9.663], [3.599, 0.639, 4.75], [7.865, 5.355, 9.723], [1.046, 6.65, 4.946], [9.272, 0.115, 3.233], [0.439, 8.878, 1.491], [4.003, 3.149, 3.459], [5.496, 9.589, 2.92], [3.319, 6.694, 7.19], [8.906, 8.837, 9.042], [8.223, 8.869, 2.83], [1.254, 3.675, 5.735], [4.606, 9.259, 5.544]], "Sr": [[5.767, 2.121, 4.926], [4.136, 1.437, 1.055], [8.387, 3.434, 8.353]], "Zr": [[10.9, 5.23, 5.837], [7.239, 2.634, 1.063], [4.299, 9.64, 9.285], [1.908, 10.065, 0.536], [10.713, 1.713, 2.848], [5.0, 7.551, 4.252], [6.572, 9.61, 6.555], [7.597, 7.13, 1.725], [5.257, 4.603, 2.673], [1.388, 4.515, 1.465], [1.292, 7.896, 3.321], [7.004, 5.708, 5.613], [2.482, 2.446, 4.593], [6.306, 6.552, 9.253], [4.393, 7.245, 0.949]]}}, "structure_relaxed_by_dft": {"cubic_cell_side_angstrom": 11.127, "positions_angstrom": {"Hf": [[9.217, 5.025, 11.085], [0.156, 10.359, 5.337], [1.792, 7.852, 6.503], [9.18, 10.759, 7.839], [3.114, 2.086, 8.204], [0.644, 4.515, 9.068], [8.871, 8.104, 4.842], [3.664, 10.078, 3.486], [8.874, 4.476, 3.091], [4.186, 4.87, 6.887], [0.219, 7.198, 0.136], [7.316, 9.442, 10.157], [3.827, 4.206, 10.627], [1.084, 10.241, 8.632], [10.073, 7.494, 8.024], [9.863, 10.068, 1.86], [0.174, 2.175, 6.633], [2.69, 7.033, 9.315], [3.285, 10.62, 6.429], [0.407, 1.639, 10.516], [7.119, 10.776, 3.202], [5.984, 1.127, 9.254]], "N": [[5.886, 8.54, 8.515], [10.404, 3.454, 10.298], [3.286, 8.062, 2.871], [2.73, 10.995, 2.056], [7.695, 4.878, 1.426], [6.171, 5.106, 7.454], [6.852, 7.799, 5.312], [0.082, 9.036, 7.107], [2.154, 0.236, 10.089], [4.42, 6.149, 10.093], [4.878, 5.67, 5.063], [11.087, 0.588, 1.187], [8.772, 9.694, 6.137], [3.789, 2.884, 6.408], [6.503, 7.77, 0.035], [6.393, 1.285, 2.308], [1.493, 0.447, 7.009], [2.779, 9.084, 7.953], [1.958, 9.383, 4.982], [0.46, 1.203, 4.716], [5.735, 6.675, 2.517], [4.501, 2.5, 9.615], [9.256, 6.534, 6.364], [3.283, 8.574, 10.824], [5.376, 3.624, 0.839], [7.294, 10.911, 8.307], [1.61, 5.763, 10.574], [4.494, 0.27, 7.892]], "O": [[1.074, 2.487, 8.566], [1.346, 3.049, 2.884], [2.817, 4.339, 8.614], [9.489, 1.463, 7.018], [10.507, 4.631, 1.698], [9.422, 7.014, 0.714], [10.593, 0.218, 9.319], [0.751, 6.39, 7.654], [2.072, 3.081, 0.105], [10.054, 3.822, 4.634], [8.8, 6.418, 3.594], [6.599, 11.08, 5.083], [7.073, 4.192, 4.199], [8.398, 10.174, 0.545], [3.486, 5.3, 1.506], [10.513, 4.07, 7.425], [1.037, 6.507, 1.944], [0.764, 8.468, 9.812], [8.932, 2.582, 2.307], [7.454, 2.145, 10.2], [5.635, 10.801, 10.547], [10.626, 9.036, 3.881], [10.338, 6.153, 9.637], [3.596, 0.643, 4.747], [7.808, 5.36, 9.691], [1.046, 6.653, 4.904], [9.263, 0.184, 3.286], [0.397, 8.878, 1.427], [4.084, 3.152, 3.476], [5.52, 9.583, 2.921], [3.267, 6.653, 7.303], [8.926, 8.818, 9.057], [8.217, 8.894, 2.861], [1.329, 3.72, 5.765], [4.595, 9.247, 5.549]], "Sr": [[5.8, 2.157, 4.998], [4.132, 1.459, 1.034], [8.369, 3.444, 8.302]], "Zr": [[10.916, 5.209, 5.771], [7.242, 2.611, 1.035], [4.287, 9.678, 9.283], [1.915, 10.077, 0.571], [10.711, 1.794, 2.899], [4.982, 7.538, 4.26], [6.555, 9.591, 6.55], [7.598, 7.166, 1.749], [5.305, 4.588, 2.621], [1.421, 4.533, 1.49], [1.278, 7.931, 3.304], [6.974, 5.713, 5.679], [2.547, 2.475, 4.595], [6.227, 6.549, 9.246], [4.406, 7.259, 0.958]]}}, "run_times": ["melt and quench on the learned potential PET-MAD-S 1.6 (with VASP's single points, to correct its pressure), 6 runs (100 to 103 atoms): 10,131 to 13,325 s each on 4 vCPUs (AMD EPYC).", "r²SCAN+rVV10 relaxation in VASP, 6 runs (100 to 103 atoms): 281 to 1,862 s each on 16 vCPUs (AMD EPYC, Intel Xeon).", "r²SCAN response to a field in VASP, 4 runs (100 to 103 atoms): 1,172 to 2,588 s each on 16 vCPUs (AMD EPYC, Intel Xeon).", "r²SCAN+rVV10 force constants in VASP, 4 runs (100 to 103 atoms): 473 to 819 s each on 16 vCPUs (AMD EPYC).", "r²SCAN+rVV10 elastic constants in VASP, 6 runs (100 to 103 atoms): 718 to 1,952 s each on 16 vCPUs (AMD EPYC, Intel Xeon).", "HSE06 levels in VASP, 4 runs (100 to 103 atoms): 171 to 562 s each on 16 vCPUs (AMD EPYC, Intel Xeon).", "r²SCAN optical spectrum in VASP, 4 runs (100 to 103 atoms): 710 to 1,442 s each on 16 vCPUs (AMD EPYC, Intel Xeon)."]}